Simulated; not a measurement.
{"material": "amorphous Nb₃₀Cu₂₀Ni₂₀Ti₁₅Zr₁₅", "nominal_atomic_percent": {"Cu": 20.0, "Nb": 30.0, "Ni": 20.0, "Ti": 15.0, "Zr": 15.0}, "how_its_cells_were_made": "The learned potential PET-MAD-S 1.6 cooled 6 melts of about 100 atoms (starting temperature 1800 to 2100 K) at 14 to 16 K/ps, with its pressure corrected to DFT's, to 45% of their starting temperature, and then to 300 K in a few ps. VASP, in r²SCAN at one k-point, without spin, then relaxed each glass's atoms and volume at 0 K. So fast a quench leaves more disorder than a real glass has, and the composition may really crystallise or unmix.", "cell": "Number 3 of 6. One cell's values scatter about the glass's.", "atoms_in_the_cell": {"Cu": 20, "Nb": 30, "Ni": 20, "Ti": 15, "Zr": 15}, "structure": {"method": "A learned potential's quench, relaxed in r²SCAN by VASP.", "cubic_cell_side_angstrom": 11.662, "positions_angstrom": {"Cu": [[0.29, 1.44, 2.38], [6.26, 4.55, 8.58], [0.85, 6.63, 8.95], [6.61, 6.38, 9.94], [10.5, 5.86, 7.86], [5.01, 4.67, 10.99], [3.4, 9.78, 2.56], [8.43, 1.0, 11.39], [1.2, 10.61, 4.91], [0.74, 8.85, 6.75], [3.8, 10.8, 4.69], [4.32, 1.19, 8.17], [2.3, 4.78, 10.24], [4.28, 7.42, 2.54], [5.07, 6.93, 0.22], [4.54, 9.16, 6.33], [7.91, 7.06, 5.09], [5.4, 9.1, 1.25], [11.3, 10.87, 8.94], [5.34, 11.38, 6.49]], "Nb": [[1.94, 0.51, 0.62], [11.43, 8.57, 4.24], [11.13, 1.04, 10.82], [11.09, 3.59, 3.91], [7.42, 4.93, 0.38], [10.79, 10.99, 6.45], [0.26, 6.27, 11.55], [1.76, 7.88, 1.62], [8.01, 11.58, 5.72], [6.11, 9.93, 3.77], [0.44, 9.74, 11.31], [0.56, 5.88, 2.85], [0.65, 6.15, 5.78], [3.68, 2.65, 0.03], [2.47, 8.25, 4.58], [9.51, 2.38, 1.78], [9.84, 5.2, 1.71], [9.48, 3.42, 11.01], [8.17, 2.4, 4.25], [9.97, 11.17, 1.42], [3.22, 9.95, 11.5], [7.6, 4.77, 3.48], [10.34, 0.29, 3.98], [6.61, 11.25, 8.79], [0.88, 1.55, 5.24], [8.84, 9.38, 4.03], [5.24, 3.58, 4.29], [7.09, 9.18, 6.7], [11.66, 3.91, 9.27], [9.04, 0.95, 8.69]], "Ni": [[7.9, 9.63, 1.58], [7.97, 8.28, 8.96], [2.04, 3.89, 5.45], [4.06, 10.46, 8.66], [5.93, 0.93, 4.42], [7.75, 0.1, 2.85], [1.76, 2.33, 10.07], [4.35, 0.49, 10.61], [4.16, 6.03, 9.25], [7.07, 4.71, 6.08], [2.26, 0.4, 3.39], [9.88, 6.62, 3.85], [3.96, 3.38, 9.13], [11.59, 3.77, 6.75], [5.64, 7.01, 7.55], [7.41, 8.07, 11.48], [1.69, 9.26, 9.01], [9.03, 10.13, 7.96], [1.94, 4.94, 7.73], [0.09, 1.47, 8.1]], "Ti": [[5.15, 4.93, 2.07], [2.8, 5.44, 1.04], [2.66, 7.52, 10.56], [9.85, 8.1, 6.4], [2.47, 11.03, 6.96], [8.87, 3.77, 8.45], [3.02, 5.56, 4.04], [3.75, 1.66, 5.36], [7.92, 6.37, 7.62], [9.9, 2.07, 6.31], [0.78, 10.28, 2.38], [2.17, 2.45, 7.6], [2.0, 0.04, 9.53], [10.9, 8.44, 8.93], [9.53, 5.03, 5.67]], "Zr": [[6.39, 2.33, 10.02], [2.64, 2.99, 2.81], [9.3, 6.38, 10.36], [0.57, 3.46, 0.64], [9.05, 10.05, 10.58], [6.38, 11.15, 0.11], [5.4, 8.67, 9.67], [4.3, 4.62, 6.85], [6.61, 2.24, 6.91], [4.48, 0.48, 2.25], [2.99, 7.5, 7.47], [5.36, 6.92, 4.91], [7.26, 7.26, 2.28], [10.23, 8.15, 1.35], [6.58, 2.39, 1.63]]}}, "density": {"method": "The volume that VASP's r²SCAN gave after the learned potential's quench.", "known_error": "Against 31 measured amorphous metals it was 3% high on average, and its root-mean-square error in a change was 9%.", "g_per_cm3": 7.66}, "resistivity": {"method": "Calculated by the Kubo–Greenwood formula, in r²SCAN without spin, by our plane-wave PAW DFT code, at 500 eV on a shifted 3×3×3 mesh. The formula's delta function is broadened to a half-width of 0.1 eV at 1/e of its height. The conductivity is averaged over the axes. The structure is VASP's relaxed one, with no thermal motion, so the temperature enters only by the Fermi function. Spin–orbit coupling, localisation beyond the cell, and a real sample's impurities, voids and surfaces are left out.", "known_error": "It narrowly missed our bar on 93 measured amorphous metals with under 40% of Mn, Fe and Co. It was about 10% low on average, and the root-mean-square error of the logarithm was 26% (32% among films), against 53% for one constant. By a split made afterwards, the 71 that are based on transition metals give 21% against 28%, with 83% of clearly different pairs in the right order, where our bar is 85%. All ten that measure over 300 µΩ cm came out at 0.4 to 0.7 of that. Only one of the 93 held nitrogen, and none was a boride or phosphide of an early transition metal.", "at_300_k_microohm_cm": 158.0, "at_other_broadenings_microohm_cm": {"0.05 eV": 158.0, "0.2 eV": 151.0, "0.4 eV": 144.0}, "notes_on_the_results": {"cautions": ["Among the checked alloys that were calculated at 100 to 200 µΩ cm, one constant did as well as this method (22%), so a small difference from another such alloy may not be real."]}}, "density_of_states": {"method": "Our sums over the same levels, in r²SCAN without spin, by our plane-wave PAW DFT code, each broadened by exp(−x²/s²) with s = 0.15 eV, and counting both spins.", "known_error": "It wasn't checked against measurements. A measured Sommerfeld coefficient is larger than the bare one, by the electrons' coupling to vibrations and spins.", "at_the_fermi_level_per_ev_and_atom": 0.88}, "run_times": ["r²SCAN ground state and Kubo–Greenwood sums in our DFT code (100 atoms): 353 s on 16 vCPUs (AMD EPYC)."]}